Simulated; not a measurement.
{"material": "Al0.83Sc0.17N with Lu on 4.17% of the cation sites, stress-free", "series": ["Wurtzites with 2 Lu on cation sites, in a cell of 48 formula units, stress-free: the host changes", "Al0.83Sc0.17N with 2 X on cation sites, in a cell of 48 formula units, stress-free: the element X changes", "Al0.83Sc0.17N with n Lu on cation sites, in a cell of 48 formula units, stress-free: the number n changes"], "method": "Plane-wave PAW DFT in our DFT code, with static nuclei, in a neutral periodic cell of 48 formula units, Al38Sc8Lu2N48. Structures were searched with the learned potential PET-MAD, which also proposed the steps, and relaxed on r²SCAN+rVV10's forces at the k-point (¼, ¼, ¼). Values in r²SCAN, PBEsol and LDA are each relaxed again in that functional, on its own lattice, and HSE06's are single points on the r²SCAN+rVV10 structures. Energies, gaps and charges are taken on four k-points that include Γ, after a search for lower electronic states, which also tries spin in the main method, and in the others if the gap is narrow. A gap is between the last filled and the first empty level there, a defect's included. The smooth cutoff is centred at 570 eV, or 510 eV in HSE06. The cell's size and c/a are free, and it keeps its hexagonal shape. The cations are in one fixed quasi-random arrangement. Coordinations are Hoppe's effective ones, with their weighted bond lengths. The dopants' and vacancies' sites aren't searched again in the reversed state, so it can differ in energy. Uniform reversal is a climbing elastic band on which the columns of atoms along c are held in step. The atoms are otherwise free. A barrier is its top over the starting state. That top wasn't tested for a second unstable direction, so a lower way may lie beside it. The polarisation is half the charge that a reversal moves along c, by Berry phases. Those phases, and the images' and the reversed state's energies, are at (¼, ¼, ¼). The steepest slope is the field along c at which the band's own path would run downhill throughout. Nothing is relaxed in a field, so it only estimates the intrinsic coercive field. Real films switch by nuclei and moving walls, at lower fields. The free path holds no atoms, and its barrier depends on the cell's size. It was searched with PET-MAD, on which its way between the saddles rests. The other methods have only the saddle that is highest in the main one.", "known_errors": ["The checks against measurements give mean differences, for r²SCAN+rVV10 unless another method is named. Our marks were set beforehand. A value's is in brackets, and changes between compositions or stresses have to be within 50% of their size, with 80% going the right way.", "The polarisation, against the remanent one of AlScN, AlBN, AlYN, AlGdN, GaScN and ZnMgO films: 7% off on 15 values (mark 10%); the changes are 37% off; 6 of 6 go the right way. This met our marks.", "The steepest slope of a uniform reversal's energy against its polarisation, in stress-free cells, against alloy films' coercive fields: 4.0 times as large on 9 values (mark 50%). This missed our marks. In clamped AlScN it's 6 times. Films switch by nuclei and moving walls.", "That slope's relative changes, against those of coercive fields: the changes are 39% off; 12 of 14 go the right way. This met our marks.", "Barriers have no measured values. Other dopants weren't checked, nor the effects of vacancies.", "VASP's r²SCAN+rVV10 differs by 1% on 6 barriers (of 228 meV per formula unit on average).", "In undoped crystals, on 24 barriers (of 409 meV per formula unit on average), the differences from the RPA are 3% for r²SCAN+rVV10, 4% for r²SCAN, 8% for PBEsol, 4% for LDA and 2% for HSE06.", "The free path is searched twice, the second time harder, and the lower sound one is kept. ", "Our DFT code warns that the Berry phases' mesh is coarse, but 2×2×4 k-points changed 7 polarisations by 0.2% at most.", "Another quasi-random arrangement of the dopants changed 12 uniform barriers by 4% on average, and 19 meV per formula unit at most."], "starting_state": {"r²SCAN+rVV10": {"a_A": 3.204, "c_A": 5.024, "c_over_a": 1.568, "mean_u": 0.3877, "least_and_most_buckling_of_a_column_A": [0.32, 0.64], "volume_per_cation_site_A3": 22.33, "by_element": {"Al": {"coordination": 4.0, "bond_A": 1.902, "bader_charge_e": 2.5}, "Lu": {"coordination": 4.0, "bond_A": 2.135, "bader_charge_e": 1.92}, "Sc": {"coordination": 4.0, "bond_A": 2.066, "bader_charge_e": 1.89}, "N": {"coordination": 3.8, "bond_A": 1.924, "bader_charge_e": -2.37}}}, "gap_eV": {"r²SCAN+rVV10": 4.18, "HSE06": 5.06}}, "uniform_reversal": {"by the layered hexagonal structure": {"motion": "Each buckled layer flattens, and buckles the other way.", "barrier_meV_per_formula_unit": {"r²SCAN+rVV10": 151.6, "r²SCAN": 161.5, "PBEsol": 115.4, "LDA": 110.7, "HSE06": 149.5}, "polarisation_uC_per_cm2": {"r²SCAN+rVV10": 120.9, "r²SCAN": 121.0, "PBEsol": 119.7, "LDA": 121.1}, "steepest_slope_as_a_field_there_and_back_MV_per_cm": {"r²SCAN+rVV10": [20.8, 20.7], "r²SCAN": [21.9, 21.9], "PBEsol": [16.6, 16.7], "LDA": [16.6, 16.5]}, "reversed_state's_energy_meV_per_formula_unit": {"r²SCAN+rVV10": 1.0, "r²SCAN": 1.0, "PBEsol": 0.9, "LDA": 1.0}, "r²SCAN+rVV10": {"anions'_mean_travel_against_the_cations_A": 1.129, "effective_charge_of_an_anion_over_that_travel_e": -2.98, "images": {"charge_switched_uC_per_cm2": [0.0, 7.6, 19.1, 36.2, 60.7, 93.5, 122.4, 148.6, 181.3, 205.8, 222.8, 234.2, 241.8], "energy_meV_per_formula_unit": [0.0, 10.4, 41.6, 88.8, 133.8, 151.2, 149.1, 151.3, 134.0, 89.0, 42.1, 11.2, 1.0], "largest_force_left_eV_per_A": 0.05}}, "top": {"r²SCAN+rVV10": {"a_A": 3.366, "c_A": 4.323, "c_over_a": 1.284, "mean_u": 0.5237, "least_and_most_buckling_of_a_column_A": [-0.12, -0.06], "volume_per_cation_site_A3": 21.21, "by_element": {"Al": {"coordination": 4.3, "bond_A": 1.952, "bader_charge_e": 2.51}, "Lu": {"coordination": 4.8, "bond_A": 2.147, "bader_charge_e": 1.92}, "Sc": {"coordination": 4.8, "bond_A": 2.093, "bader_charge_e": 1.88}, "N": {"coordination": 4.3, "bond_A": 1.976, "bader_charge_e": -2.38}}}, "gap_eV": {"r²SCAN+rVV10": 2.52, "HSE06": 3.4}}}}, "lowest_free_path_found": {"search": "PET-MAD relaxed 10 paths, towards 1 reversed state. The one that was kept, by its r²SCAN+rVV10 top, began as the route by the layered hexagonal structure, taken by single columns. It has 21 high summits in PET-MAD, of which r²SCAN+rVV10 refined 1.", "barrier_meV_per_formula_unit": {"r²SCAN+rVV10": 74.4, "r²SCAN": 71.7, "PBEsol": 71.6, "LDA": 74.2, "HSE06": 70.8}, "r²SCAN+rVV10": {"barrier_eV_per_cell": 3.57, "barrier_over_the_lowest_uniform_one": 0.49, "columns_at_the_top": {"under a fifth of the way": 7, "on their way": 1, "over four fifths of the way": 16}}, "top": {"r²SCAN+rVV10": {"a_A": 3.221, "c_A": 5.04, "c_over_a": 1.565, "mean_u": 0.5409, "least_and_most_buckling_of_a_column_A": [-0.65, 0.64], "volume_per_cation_site_A3": 22.65, "by_element": {"Al": {"coordination": 3.9, "bond_A": 1.897, "bader_charge_e": 2.5}, "Lu": {"coordination": 4.0, "bond_A": 2.135, "bader_charge_e": 1.93}, "Sc": {"coordination": 4.0, "bond_A": 2.073, "bader_charge_e": 1.89}, "N": {"coordination": 3.8, "bond_A": 1.919, "bader_charge_e": -2.37}}}, "gap_eV": {"r²SCAN+rVV10": 3.59, "HSE06": 4.39}}}, "changes": {"from": "AlN with Sc on 16.7% of the cation sites, stress-free", "the barrier to uniform reversal by the layered hexagonal structure, in meV per formula unit": {"r²SCAN+rVV10": 2.2, "r²SCAN": 2.8, "PBEsol": -0.6, "LDA": -1.0, "HSE06": 2.6, "methods_agree_on_the_sign": "too close to tell"}, "the barrier on the lowest free path found, in meV per formula unit": {"r²SCAN+rVV10": -2.4, "r²SCAN": -2.3, "PBEsol": -2.2, "LDA": -2.2, "HSE06": -2.9, "methods_agree_on_the_sign": "yes"}, "the polarisation that reverses by the layered hexagonal structure, in μC/cm²": {"r²SCAN+rVV10": -2.5, "r²SCAN": -2.5, "PBEsol": -2.6, "LDA": -2.7, "methods_agree_on_the_sign": "yes"}}, "r²SCAN+rVV10_structure_at_the_top_by_the_layered_hexagonal_structure": {"cell_A": [[10.098, 0.0, 0.0], [0.0, 11.661, 0.0], [0.0, 0.0, 8.646]], "fractional_positions": {"Al": "0.0019 0.0002 0.9655; 0.1640 0.2457 0.9644; 0.0015 0.1625 0.2154; 0.1679 0.4048 0.2099; 0.9977 0.0005 0.4659; 0.1624 0.2469 0.4671; 0.0004 0.1612 0.7162; 0.1635 0.4098 0.7206; 0.0057 0.4992 0.9655; 0.1657 0.7573 0.9592; 0.1671 0.9263 0.2119; 0.0023 0.4972 0.4648; 0.1653 0.7575 0.4716; 0.0021 0.6694 0.7145; 0.1621 0.9221 0.7190; 0.3304 0.0019 0.9622; 0.5011 0.2461 0.9687; 0.3323 0.1688 0.2105; 0.4976 0.4085 0.2106; 0.5023 0.2469 0.4631; 0.3322 0.1676 0.7211; 0.3298 0.4936 0.9650; 0.5000 0.7547 0.9605; 0.4970 0.9239 0.2153; 0.5024 0.7559 0.4706; 0.5021 0.9213 0.7159; 0.8342 0.2440 0.9650; 0.6659 0.1644 0.2205; 0.6700 0.9987 0.4637; 0.8341 0.2417 0.4658; 0.6665 0.1592 0.7110; 0.6633 0.5042 0.9730; 0.8357 0.7527 0.9550; 0.8365 0.9231 0.2185; 0.6650 0.5009 0.4582; 0.8331 0.7552 0.4769; 0.6679 0.6743 0.7147; 0.8365 0.9200 0.7134", "Lu": "0.0020 0.6708 0.2186; 0.8342 0.4162 0.7182", "Sc": "0.3321 0.0038 0.4709; 0.5029 0.4103 0.7232; 0.3342 0.6685 0.2155; 0.3295 0.4916 0.4660; 0.3325 0.6686 0.7189; 0.6684 0.9994 0.9701; 0.8335 0.4079 0.2164; 0.6647 0.6748 0.2189", "N": "0.0015 0.0018 0.2268; 0.1657 0.2434 0.2253; 0.0008 0.1633 0.4783; 0.1526 0.4058 0.4819; 0.9995 0.0007 0.7299; 0.1629 0.2450 0.7311; 0.9994 0.1645 0.9782; 0.1652 0.4102 0.9749; 0.0138 0.4884 0.2267; 0.1735 0.7700 0.2289; 0.0017 0.6657 0.4872; 0.1548 0.9173 0.4816; 0.0160 0.5077 0.7307; 0.1572 0.7612 0.7287; 0.0001 0.6681 0.9649; 0.1665 0.9213 0.9749; 0.3324 0.0067 0.2221; 0.4993 0.2446 0.2255; 0.3324 0.1810 0.4819; 0.5128 0.4084 0.4731; 0.3316 0.0013 0.7317; 0.5030 0.2330 0.7316; 0.3322 0.1677 0.9749; 0.4988 0.4128 0.9813; 0.3308 0.4837 0.2207; 0.4977 0.7666 0.2305; 0.3330 0.6756 0.4774; 0.5102 0.9168 0.4800; 0.3233 0.4903 0.7327; 0.5098 0.7606 0.7274; 0.3328 0.6658 0.9734; 0.4878 0.9155 0.9770; 0.6666 0.0007 0.2314; 0.8348 0.2326 0.2317; 0.6658 0.1637 0.4740; 0.8316 0.4157 0.4698; 0.6691 0.9979 0.7230; 0.8325 0.2307 0.7258; 0.6677 0.1754 0.9831; 0.8355 0.4143 0.9784; 0.6535 0.4966 0.2208; 0.8297 0.7677 0.2384; 0.6661 0.6669 0.4830; 0.8350 0.9211 0.4803; 0.6609 0.5170 0.7370; 0.8350 0.7544 0.7195; 0.6684 0.6740 0.9714; 0.8465 0.9122 0.9773"}}, "run_times": ["one route's r²SCAN+rVV10 relaxations and elastic bands in our DFT code, with starts and steps from PET-MAD (96 atoms): 723 s on 8 vCPUs (AMD EPYC).", "a search for paths with PET-MAD, and its r²SCAN+rVV10 saddles in our DFT code, 2 runs (96 atoms): 2,492 to 4,758 s each on 16 vCPUs (AMD EPYC).", "r²SCAN+rVV10 single points in our DFT code, with a search for lower electronic states and Bader charges (96 atoms): 560 s on 16 vCPUs (Intel Xeon).", "the phases, bands and saddle relaxed again in r²SCAN, in our DFT code, with steps from PET-MAD (96 atoms): 608 s on 8 vCPUs (AMD EPYC).", "r²SCAN single points in our DFT code, with a search for lower electronic states (96 atoms): 177 s on 16 vCPUs (AMD EPYC).", "the phases, bands and saddle relaxed again in PBEsol, in our DFT code, with steps from PET-MAD (96 atoms): 360 s on 8 vCPUs (AMD EPYC).", "PBEsol single points in our DFT code, with a search for lower electronic states (96 atoms): 46 s on 16 vCPUs (AMD EPYC).", "the phases, bands and saddle relaxed again in LDA, in our DFT code, with steps from PET-MAD (96 atoms): 392 s on 8 vCPUs (AMD EPYC).", "LDA single points in our DFT code, with a search for lower electronic states (96 atoms): 48 s on 16 vCPUs (AMD EPYC).", "HSE06 single points in our DFT code, with a search for lower electronic states (96 atoms): 35 s on one H200.", "r²SCAN+rVV10 single points in our DFT code, with a search for lower electronic states and Berry phases (96 atoms): 196 s on 16 vCPUs (AMD EPYC).", "r²SCAN single points in our DFT code, with a search for lower electronic states and Berry phases (96 atoms): 180 s on 16 vCPUs (AMD EPYC).", "PBEsol single points in our DFT code, with a search for lower electronic states and Berry phases (96 atoms): 75 s on 16 vCPUs (AMD EPYC).", "LDA single points in our DFT code, with a search for lower electronic states and Berry phases (96 atoms): 61 s on 16 vCPUs (AMD EPYC)."]}